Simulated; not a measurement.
{"formula": "V2O3F3", "space_group": "P1", "property": "effective masses", "method": {"name": "r²SCAN+U without spin–orbit coupling or phonons, as the bare bands' conductivity masses, averaged over each edge's carriers at 300 K", "program": "The DFT code and BoltzTraP2 26.3.1"}, "notes": ["A carrier's mass is the harmonic mean over directions.", "The distance to the next band is the least at one k-point, among the states within 0.1 eV of the edge.", "The moments are held in their order, which a real crystal may have lost at 300 K. Another order, even of nearly the same energy, can halve or double a heavy mass.", "Values are capped at 50 mₑ. A heavier mass is only rough, and the interpolation's noise can make it far too light.", "These masses can depend strongly on the U, and with the same U two codes differed by a quarter in one of our tests. Real carriers in such a crystal may hop as small polarons, which are left out.", "The remaining notes are on the crystal's structure and ground state.", "r²SCAN+U can choose the wrong magnetic order, or give one to a crystal that really has none.", "A U can give moments to a compound with one d electron that really has none, as it does the metal SrVO₃, and VO₂, whose ions really pair."], "caution": "Some of these results are doubtful; see the notes after them.", "values": {"electron_mass_mₑ": 3.0, "electron_masses_by_direction_mₑ": {"along a": 1.0, "at 12° from [01−1]": "over 50", "at 26° from the normal to the ac plane": "over 50"}, "electron_density_of_states_mass_mₑ": 5.1, "effective_density_of_conduction_states_at_300_K_per_cm3": 2.9e+20, "distance_to_the_next_conduction_band_of_its_spin_eV": 0.23, "hole_mass_mₑ": "over 50", "hole_masses_by_direction_mₑ": {"at 8° from b": 45, "at 9° from the normal to the bc plane": "over 50", "at 4° from c": "over 50"}, "hole_density_of_states_mass_mₑ": 18, "effective_density_of_valence_states_at_300_K_per_cm3": 1.9e+21, "distance_to_the_next_valence_band_of_its_spin_eV": 0.11}, "structure": {"cell": {"a": 5.112, "b": 5.151, "c": 12.957, "alpha": 89.4, "beta": 89.26, "gamma": 60.25}, "sites": [["V", "1a", 0, 0, 0], ["V", "1a", 0.0303, 0.0216, 0.4881], ["V", "1a", 0.3292, 0.3132, 0.8236], ["V", "1a", 0.3659, 0.3732, 0.3281], ["V", "1a", 0.6517, 0.6842, 0.1527], ["V", "1a", 0.691, 0.619, 0.6607], ["O", "1a", 0.0478, 0.4267, 0.7404], ["O", "1a", 0.1102, 0.2222, 0.4104], ["O", "1a", 0.2647, 0.6493, 0.4095], ["O", "1a", 0.2671, 0.1059, 0.9051], ["O", "1a", 0.3722, 0.764, 0.0749], ["O", "1a", 0.4738, 0.5864, 0.7466], ["O", "1a", 0.5882, 0.4183, 0.2446], ["O", "1a", 0.7791, 0.3351, 0.5827], ["O", "1a", 0.7978, 0.9146, 0.0782], ["F", "1a", 0.021, 0.5672, 0.2464], ["F", "1a", 0.1126, 0.6734, 0.9042], ["F", "1a", 0.3676, 0.9195, 0.5803], ["F", "1a", 0.4407, -0.0047, 0.2493], ["F", "1a", 0.6201, 0.0132, 0.7441], ["F", "1a", 0.6764, 0.0777, 0.4111], ["F", "1a", 0.6854, 0.2639, 0.909], ["F", "1a", 0.9323, 0.7659, 0.578], ["F", "1a", 0.9535, 0.341, 0.0757]], "relaxed_in": "r²SCAN+U (U = 1 eV on V)", "starting_structure": "a calculated one from the Materials Project"}, "ground_state": {"method": "r²SCAN+U", "program": "dft", "energy_above_hull_meV_per_atom": 16, "magnetic_order": "antiferromagnetic"}, "notes_on_the_results": {"notes": ["Electrons: 1.00 mₑ along a, 67 at 12° from [01−1] and 780 at 26° from the normal to the ac plane, with a harmonic mean of 2.97. Their density-of-states mass, with all bands and valleys, is 5.15 mₑ. At the edge's own wavevector, the next band of its spin lies 0.37 eV higher. Among the states within 0.1 eV of the edge, that vertical distance falls to about 0.23 eV.", "Holes: 45.0 mₑ at 8° from b, 220 at 9° from the normal to the bc plane and 1200 at 4° from c, with a harmonic mean of 110. Their density-of-states mass, with all bands and valleys, is 17.7 mₑ. At the edge's own wavevector, the next band of its spin lies 0.16 eV lower. Among the states within 0.1 eV of the edge, that vertical distance falls to about 0.11 eV.", "The gap of these bands, 1.19 eV, is well under HSE06's, 2.62, but HSE06 can overstate the gaps of such compounds, so either may be the nearer.", "The magnetic cell is twice as large as the crystal's primitive cell. That folds the bands, so the next band can be the same one, brought from another wavevector.", "The remaining notes are on the crystal's structure and ground state.", "Another structure of this formula, one built by analogy in space group P-1, is large and not calculated here, and lies about 10 meV per atom below the crystal by learned potentials' estimate. The estimate rests on a structure that a learned potential relaxed, and DFT didn't."], "on_the_method": {"known_error": "We have no test on magnets or on bands as narrow as its holes', whose masses depend strongly on the functional and the U, and whose real carriers often hop as small polarons."}}, "run_times": {"this_property": ["r²SCAN+U single point with band energies, 5 runs (48 atoms, 96 k-points, spin-polarised): from 1.8 min (bands at 50 k-points) to 6.0 min (bands at 320 k-points) on 16 vCPUs (AMD EPYC), summing to 24 min.", "BoltzTraP2, band interpolation and Boltzmann transport (48 atoms, 14 bands, 471 irreducible k-points): 8 s on 4 vCPUs (Intel Xeon).", "Together these used 6.3 vCPU-hours."]}}